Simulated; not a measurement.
{"formula": "Mg5Rh4Cu", "space_group": "P4/mmm", "property": "orbital make-up of the electronic states", "method": {"name": "r²SCAN, with Löwdin's projections of the states", "program": "our DFT code", "known_error": "In our tests on 61 crystals, our DFT code and VASP agreed within 0.05 eV on a centre and 1 point on a share nine times in ten, but another choice of orbitals often changes a share by 10 to 60% of itself, and typically moves a centre by 0.1 eV, or by 0.3 for an early metal's d and 0.7 for a metal's p."}, "notes": ["Our DFT code projects the states on free atoms' orbitals, made orthogonal by Löwdin's method, and our own script averages over energy, so counts and shares are approximate.", "A shell's centre is the mean energy of the middle 80% of its filled states, over all its element's atoms, and its marks are the means around their 10% and 90% points. Its count includes its share of the bonds, so a formally empty shell has one too.", "Energies are from the Fermi level, and states are counted down to −12 eV. A shell may have gaps between its marks, so its centre is a mean and needn't be a level. Weight in a distant band can pull a mark far out, and the centre too.", "Densities of states are of both spins, and are converged to about 5%, except beside narrow peaks and in dips. Those at the Fermi level are averaged over about 0.1 eV, so beside a steep edge they take in its tail."], "caution": "Some of these results are doubtful; see the notes after them.", "values": {"filled_shells": {"Rh 4d": {"electrons_per_atom": 8.9, "centre_eV": -1.8, "lower_mark_eV": -3.3, "upper_mark_eV": -0.6}, "Cu 3d": {"electrons_per_atom": 9.9, "centre_eV": -3.19, "lower_mark_eV": -3.9, "upper_mark_eV": -2.4}}, "states_at_the_fermi_level_per_eV_per_atom": 0.39, "mean_states_per_eV_per_atom_in_ranges_from_the_fermi_level": {"−1.5 to 0 eV": 1.22, "−0.3 to 0 eV": 0.46, "0 to 0.3 eV": 0.36, "0 to 1.5 eV": 0.29}, "shares_at_the_fermi_level_percent": {"Rh 4d": 54, "Cu 3d": 1, "the rest": 45}, "states_at_the_fermi_level_per_eV_per_atom_of_its_element": {"Rh 4d": 0.52, "Cu 3d": 0.044}}, "structure": {"cell": {"a": 3.125, "c": 15.166}, "sites": [["Mg", "1a", 0, 0, 0], ["Mg", "2g", 0, 0, 0.2005], ["Mg", "2g", 0, 0, 0.397], ["Rh", "2h", 0.5, 0.5, 0.1005], ["Rh", "2h", 0.5, 0.5, 0.3038], ["Cu", "1d", 0.5, 0.5, 0.5]], "relaxed_in": "r²SCAN", "starting_structure": "a calculated one from the Alexandria database"}, "ground_state": {"method": "r²SCAN", "program": "our DFT code", "energy_above_hull_meV_per_atom": 24, "magnetic_order": "none"}, "notes_on_the_results": {"notes": ["Within 1.5 eV of the Fermi level the density of states, per eV and atom and averaged over about 0.1 eV, is highest (1.74) at −0.90 eV. It stays above half of that from −1.68 to −0.38 eV, which reaches beyond those 1.5 eV. Within 1.5 eV of the Fermi level it is lowest (0.20) at +0.90 eV.", "The rest of the states lies in shells that aren't named, such as most elements' outer s, or in no orbital, as between the atoms. At the Fermi level it is so large that the named shells are a poor description. Most metals' empty p shells aren't projected on, so their neighbours' counts and shares take in part of that weight."]}, "run_times": {"this_property": ["Our DFT code, r²SCAN single point with density of states (10 atoms, 363 k-points, 2,205-point k-mesh for the density of states): 11 s on 16 vCPUs (AMD EPYC)."]}}